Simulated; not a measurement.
{"material": "amorphous Sn₄₆In₂₇Al₁₆Zn₁₁ oxide", "nominal_atomic_percent": {"Al": 5.98, "In": 10.09, "O": 62.62, "Sn": 17.2, "Zn": 4.11}, "how_its_cells_were_made": "The learned potential PET-MAD-S 1.6 cooled 6 melts of about 99 atoms (starting temperature 3400 to 3900 K) at 74 to 87 K/ps, with its pressure corrected to DFT's, to 45% of their starting temperature, and then to 300 K in a few ps. VASP, in r²SCAN+rVV10 without spin, then relaxed each glass's atoms and volume at 0 K. Springs kept the hot anions from pairing. So fast a quench leaves more disorder than a real glass has, and the composition may really crystallise or unmix.", "cell": "Number 6 of 6. One cell's values scatter about the glass's.", "atoms_in_the_cell": {"Al": 6, "In": 10, "O": 62, "Sn": 17, "Zn": 4}, "structure": {"method": "A learned potential's quench, last relaxed in r²SCAN+rVV10 by our DFT code.", "cubic_cell_side_angstrom": 10.67, "positions_angstrom": {"Al": [[2.22, 6.0, 5.63], [9.75, 5.11, 5.89], [3.44, 1.76, 3.84], [7.68, 5.36, 8.27], [2.76, 3.26, 7.1], [5.28, 5.46, 0.05]], "In": [[8.44, 2.89, 3.08], [6.43, 8.62, 6.97], [8.7, 1.4, 5.94], [3.08, 10.63, 1.51], [9.44, 8.54, 5.48], [2.55, 6.45, 0.37], [8.62, 4.76, 0.25], [10.54, 6.34, 2.94], [4.87, 7.92, 3.44], [2.43, 8.79, 7.76]], "O": [[6.55, 8.65, 2.36], [2.05, 1.61, 0.41], [6.85, 6.21, 0.14], [1.82, 2.68, 8.5], [3.96, 5.86, 9.56], [8.57, 10.04, 6.83], [10.65, 3.83, 10.5], [5.5, 5.12, 6.03], [10.39, 3.85, 2.61], [6.77, 1.33, 10.01], [9.07, 5.83, 4.3], [9.74, 6.86, 6.55], [6.74, 0.62, 1.75], [10.57, 0.97, 4.49], [1.6, 7.13, 6.82], [3.39, 8.78, 2.34], [5.78, 6.1, 3.46], [2.99, 0.17, 7.39], [0.9, 7.26, 1.31], [8.35, 3.58, 8.97], [0.84, 5.12, 4.86], [4.87, 1.39, 4.87], [4.46, 2.76, 7.21], [3.13, 6.54, 4.18], [8.98, 6.43, 1.53], [7.54, 1.36, 4.25], [3.82, 10.2, 10.23], [4.36, 6.49, 1.35], [9.54, 3.32, 5.22], [0.25, 8.43, 3.85], [5.8, 10.39, 7.75], [10.31, 1.56, 7.3], [6.97, 2.3, 6.78], [7.26, 9.35, 10.3], [1.06, 10.05, 1.6], [0.09, 4.65, 7.49], [1.88, 2.35, 3.01], [2.64, 0.08, 4.19], [0.6, 9.61, 6.63], [9.32, 9.27, 1.15], [7.56, 3.21, 1.21], [9.08, 6.04, 9.24], [4.5, 2.2, 9.83], [3.02, 4.98, 6.85], [8.64, 9.64, 3.86], [5.45, 9.5, 4.8], [8.08, 4.97, 6.59], [5.0, 4.09, 1.18], [9.61, 0.89, 9.67], [2.28, 4.78, 1.67], [4.27, 7.88, 7.18], [2.08, 2.44, 5.68], [6.94, 3.9, 4.15], [1.29, 10.15, 9.31], [9.45, 1.24, 1.88], [4.3, 1.45, 2.24], [4.01, 3.57, 4.08], [6.05, 4.54, 8.95], [6.57, 6.81, 8.04], [9.9, 8.53, 9.1], [7.36, 7.74, 5.37], [1.55, 7.45, 9.46]], "Sn": [[0.65, 3.05, 4.4], [4.71, 5.96, 7.7], [0.42, 8.82, 0.09], [10.13, 10.33, 8.15], [10.24, 10.35, 2.93], [7.14, 5.8, 4.94], [0.04, 6.67, 8.23], [8.29, 0.38, 0.39], [6.78, 10.34, 3.55], [10.3, 3.04, 8.66], [5.6, 3.14, 5.44], [4.08, 5.08, 2.83], [1.17, 3.14, 1.29], [5.68, 2.23, 0.97], [6.1, 2.56, 8.53], [7.68, 7.84, 0.93], [2.8, 1.05, 9.28]], "Zn": [[1.51, 0.45, 5.78], [5.64, 10.12, 9.64], [4.61, 0.16, 6.27], [2.08, 8.9, 3.7]]}}, "density": {"method": "The volume that VASP's r²SCAN+rVV10 gave after the learned potential's quench.", "known_error": "It was 4% from the measured density (root mean square) in 45 oxide glasses and dense films.", "g_per_cm3": 6.26}, "thermal_conductivity": {"method": "Calculated by the harmonic theory of Allen and Feldman, in r²SCAN+rVV10 without spin, by our plane-wave PAW DFT code. That relaxed the cell's atoms again at its volume, to 0.003 eV/Å, and found its force constants by perturbation theory, at 500 eV and Γ. They were interpolated to 4×4×4 wavevectors, with the long-ranged forces of the Born charges. A mode's diffusivity sums its couplings to the others by the heat flux, and we gave that sum's delta function a Gaussian's standard deviation of 1.2 meV, which is four spacings of the lower half of the modes. The modes have Bose–Einstein statistics, and the structure is frozen at every temperature. Anharmonicity, the long free paths of sound waves, any electrons' heat and a film's interfaces are left out.", "known_error": "It usually reads low, and it failed its check on films. For about 55 bulk oxide glasses at room temperature, it gave a median 0.8 of the measured value, and 0.65 to 1.1 for eight in ten. About a quarter of those were measured as diffusivities, which we multiplied by our own heat capacities. For 19 oxide and nitride films the median was 0.8 too, but that range was 0.5 to 1.6, and it predicted the changes between one laboratory's films no better than assuming none. In–Zn and In–Ga–Zn oxides read 0.45 to 0.75, and no oxide of Hf or Zr could be checked. Other temperatures are nearly unchecked, and the cold values can be much lower still, as Si₃N₄'s was at 100 K.", "at_300_k_w_per_m_k": 0.825, "along_x_y_and_z_at_300_k_w_per_m_k": [0.854, 0.784, 0.837], "by_temperature_w_per_m_k": {"100 K": 0.426, "150 K": 0.582, "200 K": 0.692, "250 K": 0.77, "300 K": 0.825, "400 K": 0.893, "500 K": 0.93, "600 K": 0.952}}, "dielectric_response": {"method": "Perturbation theory in r²SCAN+rVV10 by our DFT code, on a shifted 2×2×2 mesh, with the ions' part from the harmonic modes at Γ. One soft mode can dominate that part in a cell.", "known_error": "These weren't themselves checked against measurements. In 356 oxide cells both constants were a median 2% above those of a method in VASP, whose static constant erred by about 25% against measured oxides. That one was 1.6 to 1.8 times too high for five of nine films with much La or Zr, and only 0.4 to 0.6 of the four highest measured constants, those of Nb₂O₅, SrTa₂O₆, LaLuO₃ and a bismuth borate.", "electronic_dielectric_constant": 4.21, "static_dielectric_constant": 15.4, "mean_born_charges_e": {"Al": 3.01, "In": 3.33, "O": -2.08, "Sn": 4.05, "Zn": 2.16}}, "run_times": ["r²SCAN+rVV10 relaxation, perturbation theory with a field and Allen–Feldman sums in our DFT code (99 atoms): 851 s on 16 vCPUs (AMD EPYC)."]}